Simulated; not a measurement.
{"formula": "Ag2InGaO4", "space_group": "P-3m1", "property": "point defect", "of": {"defect": "In on Ag's site"}, "method": {"name": "HSE06 supercell at one k-point, with the atoms held where r²SCAN left them after a search in PBEsol, and corrected for its size", "program": "VASP 6.6.1, with our DFT code for the band gap and the permittivities, and pydefect 0.10.1 for the correction", "known_error": "This sort of defect wasn't checked systematically, but donors' levels deeper than 0.1 eV were 0.3 eV from measured ones on average, and anion vacancies' 0.5 eV."}, "notes": ["Charges from +2 to 0 were calculated, in a supercell of 96 atoms whose images lie 10.8 Å apart. There, at one mean-value k-point, away from Γ, VASP relaxed nine defect structures with PBEsol, and then, with r²SCAN, the best at each charge that the defect held. A relaxation stops, often at its first step in the second functional, once it is predicted to gain under 4 meV more in the first or 8 meV in the second, and that gain is counted. One that runs out of steps may have up to 50 meV left. The size correction (after Kumagai and Oba) uses a static permittivity of 7.8 to 11.2 by axis.", "Only the nearest neighbours are listed, so longer bonds may be left out.", "The remaining notes are on the crystal's structure and ground state.", "r²SCAN puts Cu's and Ag's filled d levels too high, so such a compound's gap is typically 0.8 to 1.5 eV too narrow, and can close."], "caution": "Some of these results are doubtful; see the notes after them.", "values": {"host_band_gap_eV": 1.75, "stable_charges": [2, 1, 0], "further_charges_may_be_stable": true, "transition_levels": [{"charges": "+2/+1", "above_valence_band_eV": 0.81, "below_conduction_band_eV": 0.94}, {"charges": "+1/0", "above_valence_band_eV": 1.17, "below_conduction_band_eV": 0.58}]}, "structure": {"cell": {"a": 3.129, "c": 12.581}, "sites": [["Ag", "2d", "1/3", "2/3", 0.2575], ["In", "1a", 0, 0, 0], ["Ga", "1b", 0, 0, 0.5], ["O", "2d", "1/3", "2/3", 0.0915], ["O", "2d", "1/3", "2/3", 0.4242]], "relaxed_in": "r²SCAN", "starting_structure": "a calculated one from the Open Quantum Materials Database"}, "ground_state": {"method": "r²SCAN", "program": "our DFT code", "energy_above_hull_meV_per_atom": 49, "magnetic_order": "none"}, "notes_on_the_results": {"notes": ["VASP then ran HSE06 on three of the defect's structures and on the perfect cell, with the atoms held. Those are the states that were stable in r²SCAN or might become so, and the hybrid hasn't tested any other charge. The valence-band top is the perfect cell's highest level, moved by r²SCAN's step from its k-point to the true top, and the gap of 1.8 eV is HSE06's by our DFT code.", "As the Fermi level rises through the gap, the defect's charge goes from +2 to +1, then 0. (+2/+1) lies 0.81 eV above the valence-band top and 0.94 eV below the conduction-band bottom. (+1/0) lies 1.17 eV above the valence-band top and 0.58 eV below the conduction-band bottom. No negative state was found to be stable in the gap.", "Counting from the valence-band top, the study from r²SCAN's energies, in the same gap, has (+2/+1) at 0.90 eV; (+1/0) at 1.26 eV.", "At a charge of +2, it has 2 O at 2.02 Å, where Ag had 2 O at 2.09 Å, and lies 0.4 Å off the site. At a charge of +1, with one unpaired electron and 50% of the atoms' spin on one In and two O, it has 2 O at 2.11 Å, where Ag had 2 O at 2.09 Å, and lies 0.4 Å off the site. At a charge of 0, it has 2 O at 2.18 to 2.21 Å, where Ag had 2 O at 2.09 Å, and lies 0.4 Å off the site.", "No run was made at a negative charge, since the search stops where PBEsol shows no level of the defect's own for more electrons, so such a state isn't ruled out."]}, "run_times": {"this_property": ["Our DFT code, r²SCAN single point (8 atoms, 144 k-points): 5 s on 4 vCPUs (Intel Xeon 6975P-C).", "Our DFT code, HSE06 single point with band energies (8 atoms, 225 k-points, bands at 2 k-points): 49 s on 16 vCPUs (AMD EPYC).", "Our DFT code, r²SCAN single point with band energies (8 atoms, 225 k-points, bands at 4 k-points): 5 s on 4 vCPUs (Intel Xeon).", "Our DFT code, r²SCAN DFPT Γ-point phonons, permittivity and Born charges with their ground state (8 atoms, 225 k-points, further k-points of its own for the field's response): 2.6 min on 4 vCPUs (Intel Xeon Platinum 8488C).", "pydefect, finite-size charge corrections, 9 runs: 2 to 3 s each on 4 vCPUs (AMD EPYC), summing to 24 s.", "Its runs, timed or not, include those on the perfect crystal, and the semilocal search for the defect's structures."]}}